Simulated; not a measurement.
{"formula": "Ba2AlPaO6", "space_group": "Fm-3m", "property": "effective masses", "method": {"name": "r²SCAN without spin–orbit coupling or phonons, as the bare bands' conductivity masses, averaged over each edge's carriers at 300 K", "program": "The DFT code and BoltzTraP2 26.3.1"}, "notes": ["The distance to the next band is the least at one k-point, among the states within 0.1 eV of the edge.", "A density-of-states mass gives the effective density of states at 300 K, and can lie under the conductivity mass where a band isn't parabolic.", "Values are capped at 50 mₑ. A heavier mass is only rough, and the interpolation's noise can make it far too light.", "In reality an actinide's 5f bands are much changed by spin–orbit coupling and by correlation, which are left out, so the figures for any edge that is made of them are only a rough guide.", "Coordinates of k are in the reciprocal axes of the conventional cell.", "The remaining notes are on the crystal's structure and ground state.", "Few compounds of Pa have been made, so a missing competing phase is likelier than usual.", "Where empty 5f levels set the gap, that in r²SCAN can be far narrower than a hybrid functional's, and we haven't tested it against measurement.", "With spin–orbit coupling a gap in r²SCAN is usually too narrow, so it needn't be nearer the real one than the gap without."], "caution": "Some of these results are doubtful; see the notes after them.", "structure": {"cell": {"a": 8.275}, "sites": [["Ba", "8c", 0.25, 0.25, 0.25], ["Al", "4a", 0, 0, 0], ["Pa", "4b", 0.5, 0.5, 0.5], ["O", "24e", 0.2365, 0, 0]], "relaxed_in": "r²SCAN", "starting_structure": "a calculated one from the Alexandria database"}, "values": {"electron_mass_mₑ": "over 50", "electron_density_of_states_mass_mₑ": 42, "effective_density_of_conduction_states_at_300_K_per_cm3": 6.9e+21, "conduction_bottom_at": "X", "distance_to_the_next_conduction_band_eV": 0.67, "hole_mass_mₑ": 4.0, "hole_density_of_states_mass_mₑ": 16, "effective_density_of_valence_states_at_300_K_per_cm3": 1.6e+21, "valence_top_at": "near k = (0.71, 0.71, 0)", "distance_to_the_next_valence_band_eV": 0.0}, "ground_state": {"method": "r²SCAN", "program": "dft", "energy_above_hull_meV_per_atom": 12, "magnetic_order": "none"}, "notes_on_the_results": {"notes": ["Electrons, whose edge lies at X: 130 mₑ in all directions. Their density-of-states mass, with all bands and valleys, is 42.4 mₑ. At the edge's own wavevector, the next band lies 0.72 eV higher. Among the states within 0.1 eV of the edge, that vertical distance falls to about 0.67 eV."], "on_the_method": {"known_error": "We have no test on bands as narrow as its electrons' and holes', whose masses depend strongly on the functional, and whose real carriers often hop as small polarons."}}, "run_times": {"this_property": ["r²SCAN single point with band energies, 4 runs (10 atoms, 4×4×4 k-mesh): from 8 s (bands at 20 k-points) to 21 s (bands at 116 k-points) on 4 vCPUs (Intel Xeon), summing to 51 s.", "r²SCAN single point with band energies, 3 runs (10 atoms, 4×4×4 k-mesh): from 4 s (bands at 190 k-points) to 16 s (bands at 320 k-points) on 16 vCPUs (Intel Xeon), summing to 32 s.", "BoltzTraP2, band interpolation and Boltzmann transport (10 atoms, 5 bands, 331 irreducible k-points): 11 s on 4 vCPUs (AMD EPYC).", "Together these used 13 vCPU-minutes."]}}